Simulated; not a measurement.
{"formula": "Ba2TcO4", "space_group": "I4/mmm", "property": "altermagnetism and spin splitting", "method": {"name": "r²SCAN", "program": "our DFT code", "known_error": "Its classing of a given order agreed with a second analysis for all 137 antiferromagnets in our tests, so it is as sure as the calculated order and structure."}, "notes": ["In the calculated order, spins are opposed in all of the Tc–Tc pairs at 4.02 Å and in none at 5.69 Å. The real crystal's pattern can be another.", "The remaining notes are on the crystal's structure and ground state.", "r²SCAN can choose the wrong magnetic order, or give one to a crystal that really has none."], "caution": "The crystal's structure or ground state is in some doubt; see the notes after the results.", "structure": {"cell": {"a": 4.025, "c": 13.412}, "sites": [["Ba", "4e", 0, 0, 0.3543], ["Tc", "2a", 0, 0, 0], ["O", "4c", 0, 0.5, 0], ["O", "4e", 0, 0, 0.1531]], "relaxed_in": "r²SCAN", "starting_structure": "a calculated one from the Open Quantum Materials Database"}, "values": {"is_altermagnet": false, "largest_spin_moment_within_a_sphere_μB": 1.54}, "ground_state": {"method": "r²SCAN", "program": "our DFT code", "energy_above_hull_meV_per_atom": 0, "magnetic_order": "antiferromagnetic"}, "repeats": [{"of": "an analysis of altermagnetism", "report": ["VASP calculated it again in r²SCAN, from its magnetic order and with no atom moved. The largest moment in an atom's sphere is 1.54 μB, where it was 1.54.", "Spin symmetry: it isn't an altermagnet, since a translation takes one spin's atoms to the other's, which makes the two spins' bands the same at every k-point. None of the orders that the ground state searched is one.", "VASP made no search of its own for magnetic orders."], "run_times": {"this_calculation": ["VASP, r²SCAN single point (14 atoms, 36 k-points, spin-polarised, light settings): 3.7 min on 4 vCPUs (AMD EPYC).", "VASP, r²SCAN single point (14 atoms, 120 k-points, spin-polarised): 3.8 min on 16 vCPUs (Intel Xeon).", "Together these used 75 vCPU-minutes."]}}], "notes_on_the_results": {"notes": ["It isn't an altermagnet, since a translation takes one spin's atoms to the other's, which makes the two spins' bands the same at every k-point. None of the orders that were searched is one.", "The remaining notes are on the crystal's structure and ground state.", "Without a U, the gap in r²SCAN of a compound with moments on an open d shell can be several times too narrow."]}}